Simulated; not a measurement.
{"formula": "Sr2Pt3SnGe4", "space_group": "P-4m2", "property": "Mössbauer parameters", "of": {"nucleus": "119Sn"}, "method": {"name": "r²SCAN", "program": "dft", "known_error": "In our tests its isomer shifts missed 27 measured ones by 0.12 mm/s on average, and its splittings were typically a quarter off, and too large for tin(II)."}, "notes": ["The parameters are for atoms at rest. Velocities are for the γ ray of 23.87 keV. The splitting has the sign of eQVzz, for the excited level's tabulated quadrupole moment Q of −132 mb (Stone, IAEA, INDC(NDS)-0833, 2021).", "The isomer shift is against CaSnO₃ or SnO₂, from the density at the nucleus by a straight line that is fitted to the measured shifts of 27 sites. How well it ranks similar crystals hasn't been tested.", "Spin–orbit coupling is left out, which can move the gradients at and beside Pt and Sn. In our tests it moved some heavy elements' by next to nothing, and Bi's in Bi₂Se₃ by over half."], "values": {"sites": {"Sn": {"isomer_shift_mm_per_s": 2.05, "quadrupole_splitting_mm_per_s": 1.3, "Vzz_1e21_V_per_m2": -15.7, "asymmetry": 0, "Vzz_axis": "along c"}}}, "structure": {"cell": {"a": 4.412, "c": 10.645}, "sites": [["Sr", "2g", 0, 0.5, 0.2607], ["Pt", "1a", 0, 0, 0], ["Pt", "2g", 0, 0.5, 0.6147], ["Sn", "1b", 0.5, 0.5, 0], ["Ge", "1c", 0.5, 0.5, 0.5], ["Ge", "1d", 0, 0, 0.5], ["Ge", "2g", 0, 0.5, 0.8474]], "relaxed_in": "r²SCAN", "starting_structure": "a calculated one from the Alexandria database"}, "ground_state": {"method": "r²SCAN", "program": "dft", "energy_above_hull_meV_per_atom": 46, "magnetic_order": "none"}, "notes_on_the_results": {"notes": ["By Löwdin's projections, Sn's valence shell holds 1.29 s and 2.50 p electrons, of which the p orbital along the axis of Vzz holds 0.90 electrons, and the two across it 0.80 each on average. These counts move charge from anions to cations, so they compare only between sites with like neighbours, and to about 0.03 electron. In our tests an imbalance of under 0.2 electron followed the gradient poorly. In a few test crystals an s electron was worth about +3.6 mm/s of shift, and a p electron −0.4."]}, "run_times": {"this_property": ["r²SCAN single point with electric field gradients, 2 runs (10 atoms): 28 s (1,960 k-points) and 36 s (968 k-points) on 16 vCPUs (Intel Xeon).", "r²SCAN single point (10 atoms, 432 k-points): 68 s on 4 vCPUs (Intel Xeon).", "Together these used 22 vCPU-minutes."]}}